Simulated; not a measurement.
{"material": "amorphous W₇₀B₁₇Si₁₃", "family": "amorphous metals", "design": {"base": "W", "second": "B", "second_percent": 17, "third": "Si", "third_percent": 13, "fourth": null, "fourth_percent": 0}, "nominal_atomic_percent": {"B": 17.0, "Si": 13.0, "W": 70.0}, "method": "One cell of this glass, which learned potentials quenched from the melt and DFT then relaxed. One cell's values scatter about the glass's. So fast a quench leaves more disorder than a real glass has, and the composition may really crystallise or unmix. VASP then calculated the cells in r²SCAN at one k-point, without spin. A cell counts as relaxed if no force is over 0.15 eV/Å. A learned potential proposes how the ions follow a strain, and directions in which it slides are pinned. That can leave one cell's modulus a fifth too high. The moduli are Voigt's averages, an upper bound. Neighbours are counted within the mean of their solid-angle shells (but within 0.4 Å of the sum of their covalent radii for a pair of B or P with B, Si, P or Ge), and their means are over the atoms. The mean bond length is over all those pairs. The check against measurements used each kind of bond's median instead, and not this mean. The formation energy is from the elements' crystals and molecules, whose runs had their own cutoff and k-meshes, with no correction.", "check_against_measurements": {"summary": "Against measurements on amorphous metals, this method's mean error, and its root-mean-square error in a change, were: density 3% high and 9% (31 cases); Young's modulus 9% low and 17% (58 cases, and 2 with no value). Over amorphous materials of all sorts, they were 1% high and 2% for 50 bond lengths, and 1% high and 13% for 53 coordination numbers. No formation energy or thermal conductivity was compared. Magnetisations were compared almost only for alloys rich in Fe, Co and Ni. The spins start parallel, so a dilute alloy can keep a moment here and really be no ferromagnet, as Co₄₅Y₅₅ did, with 0.12 T.", "properties": {"density": {"bar": "missed, with an error in a change of 9%, against a bar of 5.5% and 80% for predicting no change", "least_change_taken_as_resolved": "10%"}, "Young's modulus": {"bar": "missed, with an error in a change of 17% (20% among films), against a bar of 11% and 81% for predicting no change", "least_change_taken_as_resolved": "22%"}}}, "atoms_in_the_cell": {"B": 18, "Si": 13, "W": 72}, "density_g_per_cm3": 15.842, "youngs_modulus_gpa": null, "mean_coordination": 11.806, "mean_bond_length_angstrom": 2.739, "formation_energy_ev_per_atom": 0.123, "bulk_modulus_gpa": null, "shear_modulus_gpa": null, "failures": [], "structure_from_the_learned_potential": {"cubic_cell_side_angstrom": 11.311, "positions_angstrom": {"B": [[10.066, 0.454, 1.942], [1.881, 5.162, 0.967], [0.91, 7.956, 3.257], [4.422, 6.863, 4.34], [8.361, 1.259, 1.899], [7.172, 5.419, 1.073], [10.127, 1.346, 5.003], [10.374, 5.489, 11.2], [0.519, 8.956, 8.866], [5.674, 2.724, 4.563], [4.403, 2.325, 3.332], [1.032, 6.354, 4.278], [5.518, 2.853, 9.067], [2.577, 6.613, 0.268], [9.072, 2.724, 7.553], [3.56, 8.126, 7.219], [2.81, 6.035, 4.685], [6.502, 6.363, 6.846]], "Si": [[0.754, 3.316, 3.86], [8.387, 6.578, 5.289], [6.414, 0.879, 8.582], [6.736, 10.448, 4.879], [2.306, 1.702, 10.963], [2.757, 4.88, 8.148], [3.197, 10.714, 0.022], [6.652, 8.599, 1.103], [6.855, 2.971, 7.094], [2.589, 10.759, 4.7], [0.101, 5.218, 7.603], [3.131, 0.596, 7.127], [5.302, 10.755, 1.431]], "W": [[5.973, 4.995, 8.448], [10.488, 5.019, 4.948], [8.78, 4.919, 7.266], [4.154, 8.296, 0.688], [8.92, 9.19, 5.535], [7.87, 8.55, 3.236], [0.476, 3.295, 0.124], [8.152, 2.746, 4.944], [5.604, 1.003, 6.158], [9.711, 1.491, 0.029], [4.166, 4.481, 3.995], [0.732, 0.168, 0.777], [10.854, 2.932, 6.416], [3.662, 9.584, 8.954], [4.55, 9.134, 3.466], [6.118, 6.819, 10.84], [0.374, 7.25, 1.006], [8.324, 5.291, 3.098], [8.272, 5.593, 10.036], [1.821, 4.57, 5.856], [1.207, 5.512, 10.109], [6.428, 3.583, 2.453], [8.426, 11.203, 9.592], [10.133, 9.89, 7.828], [2.52, 8.135, 5.006], [4.597, 2.155, 0.957], [10.183, 7.236, 3.585], [4.185, 6.131, 6.507], [8.78, 0.667, 6.673], [8.281, 10.415, 1.097], [10.329, 3.916, 9.366], [1.691, 9.62, 7.005], [8.93, 11.295, 3.802], [2.109, 9.528, 2.313], [6.238, 7.953, 5.373], [0.582, 0.57, 6.426], [8.326, 7.5, 7.652], [10.621, 1.268, 8.86], [4.332, 5.221, 1.002], [7.101, 10.001, 7.501], [5.685, 7.949, 8.234], [1.711, 7.176, 7.976], [10.632, 9.515, 2.183], [8.917, 7.092, 0.955], [3.774, 6.684, 9.608], [2.647, 2.131, 4.986], [7.905, 2.76, 9.37], [10.526, 9.76, 10.667], [0.524, 0.711, 3.517], [6.877, 1.253, 0.191], [6.418, 4.859, 5.228], [4.532, 9.87, 6.249], [1.682, 2.56, 8.244], [5.908, 10.109, 10.342], [4.124, 1.09, 9.406], [4.247, 3.185, 7.044], [2.768, 6.668, 2.595], [11.123, 4.963, 2.125], [6.183, 3.93, 10.985], [2.467, 3.253, 2.03], [5.894, 6.621, 2.637], [8.074, 8.556, 10.021], [8.85, 3.901, 0.721], [10.5, 7.174, 9.477], [3.6, 3.69, 10.104], [0.168, 9.632, 4.759], [1.787, 8.558, 10.625], [3.257, 0.571, 2.531], [9.83, 2.631, 2.981], [10.875, 7.377, 6.4], [6.373, 0.975, 3.15], [1.469, 11.132, 9.22]]}}, "structure_relaxed_by_dft": {"cubic_cell_side_angstrom": 11.308, "positions_angstrom": {"B": [[10.162, 0.402, 1.965], [1.848, 5.243, 1.024], [1.003, 7.881, 3.285], [4.527, 6.746, 4.328], [8.471, 1.147, 2.095], [7.138, 5.424, 1.04], [9.961, 1.474, 4.999], [10.372, 5.498, 11.246], [0.57, 8.926, 8.938], [5.597, 2.77, 4.548], [4.451, 2.344, 3.175], [1.06, 6.288, 4.245], [5.474, 2.754, 9.048], [2.543, 6.689, 0.268], [9.317, 2.769, 7.749], [3.512, 8.127, 7.231], [2.8, 6.084, 4.705], [6.411, 6.412, 6.872]], "Si": [[0.86, 3.328, 3.858], [8.374, 6.632, 5.294], [6.395, 0.906, 8.505], [6.777, 10.452, 4.903], [2.22, 1.708, 10.618], [2.818, 4.845, 8.115], [3.28, 10.839, 11.304], [6.627, 8.6, 1.078], [6.934, 2.992, 6.932], [2.574, 10.746, 4.748], [0.134, 5.163, 7.64], [2.821, 0.644, 6.95], [5.369, 10.741, 1.425]], "W": [[5.981, 4.928, 8.37], [10.503, 5.025, 4.916], [8.806, 4.871, 7.253], [4.147, 8.329, 0.659], [8.951, 9.203, 5.629], [7.918, 8.552, 3.225], [0.496, 3.288, 0.158], [8.024, 2.693, 4.638], [5.612, 1.026, 6.06], [9.711, 1.513, 0.123], [4.085, 4.477, 3.969], [0.886, 0.291, 0.875], [10.878, 2.905, 6.342], [3.484, 9.462, 9.051], [4.714, 9.206, 3.398], [6.143, 6.807, 10.774], [0.38, 7.176, 1.061], [8.33, 5.243, 3.094], [8.291, 5.557, 10.028], [1.834, 4.585, 5.869], [1.249, 5.499, 10.121], [6.286, 3.635, 2.428], [8.337, 11.265, 9.659], [10.057, 9.784, 7.957], [2.854, 8.233, 5.006], [4.512, 1.921, 0.764], [10.211, 7.261, 3.628], [4.166, 6.17, 6.506], [8.601, 0.884, 6.819], [8.286, 10.393, 1.185], [10.321, 3.935, 9.428], [1.65, 9.495, 6.996], [9.075, 11.209, 3.88], [2.154, 9.504, 2.354], [6.17, 7.981, 5.386], [0.025, 0.299, 6.371], [8.228, 7.404, 7.756], [10.558, 1.254, 8.876], [4.326, 5.197, 0.939], [7.148, 9.954, 7.527], [5.597, 8.017, 8.291], [1.652, 7.13, 8.038], [10.758, 9.484, 2.081], [8.862, 7.06, 0.996], [3.747, 6.654, 9.631], [2.722, 2.071, 4.791], [7.874, 2.73, 9.327], [10.476, 9.9, 10.638], [0.541, 0.696, 3.58], [7.056, 1.412, 0.396], [6.377, 4.95, 5.144], [4.521, 9.981, 6.505], [1.582, 2.635, 8.143], [5.873, 10.247, 10.297], [4.048, 0.935, 9.054], [4.306, 3.177, 6.904], [2.827, 6.673, 2.588], [11.145, 4.949, 2.153], [6.194, 3.89, 10.963], [2.582, 3.373, 1.971], [5.93, 6.651, 2.588], [8.055, 8.582, 10.081], [8.871, 3.932, 0.748], [10.524, 7.204, 9.591], [3.637, 3.626, 10.021], [0.259, 9.492, 4.694], [1.65, 8.801, 10.937], [3.353, 0.517, 2.626], [9.993, 2.584, 2.91], [10.705, 7.303, 6.539], [6.381, 0.97, 3.148], [1.368, 11.101, 9.147]]}}, "notes_on_the_results": {"why_null": "Values of youngs_modulus_gpa, bulk_modulus_gpa and shear_modulus_gpa that aren't known to be sound are left out."}, "run_times": ["melt and quench on the learned potential PET-MAD-S 1.6, 6 runs (97 to 103 atoms): 3,797 to 4,619 s each on 4 vCPUs (Intel Xeon).", "r²SCAN relaxation in VASP, 6 runs (97 to 103 atoms): 958 to 2,052 s each on 16 vCPUs (AMD EPYC, Intel Xeon).", "r²SCAN elastic constants in VASP, 6 runs (97 to 103 atoms): 1,395 to 2,702 s each on 16 vCPUs (AMD EPYC, Intel Xeon)."]}